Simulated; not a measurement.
{"formula": "Y8NiSe4S3", "space_group": "R-3m", "property": "Bader charges", "method": {"name": "r²SCAN, with Bader's analysis of the density", "program": "our DFT code", "known_error": "In our tests on over 100 crystals, our DFT code's and VASP's mean charges of an element differed by 0.01 e in the median, and by about 0.3 e at most, in perchlorates, where our DFT code's match a calculation with all the electrons."}, "notes": ["Sites are numbered by element in the order of the structure's list, and are given only where an element's atoms differ by 0.05 e or more.", "A Bader charge is not an oxidation state: in a salt it's usually smaller, and in an alloy it also counts how the atoms share the space.", "Our own script averages the atoms' charges, and gives any maximum of the density on a bond between two like atoms of a non-metal or metalloid to those atoms.", "Electrons between the atoms, as in an electride, count as an atom's unless the density has a maximum there."], "structure": {"cell": {"a": 7.992, "c": 19.869}, "sites": [["Y", "6c", 0, 0, 0.2559], ["Y", "18h", 0.1592, 0.8408, 0.0754], ["Ni", "3a", 0, 0, 0], ["Se", "3b", 0, 0, 0.5], ["Se", "9d", 0.5, 0, 0.5], ["S", "9e", 0.5, 0, 0]], "relaxed_in": "r²SCAN", "starting_structure": "a calculated one from the Alexandria database"}, "values": {"mean_charges_e": {"Y": 1.71, "Ni": -2.45, "Se": -1.54, "S": -1.69}, "charges_of_unlike_sites_e": {"Y1": 1.76, "Y2": 1.69, "Se1": -1.46, "Se2": -1.56}, "mean_basin_volumes_Å3": {"Y": 15.9, "Ni": 29.4, "Se": 31.7, "S": 27.7}}, "ground_state": {"method": "r²SCAN", "program": "our DFT code", "energy_above_hull_meV_per_atom": 4, "magnetic_order": "none"}, "run_times": {"this_property": ["Our DFT code, r²SCAN single point with Bader charges (16 atoms, 700 k-points): 26 s on 16 vCPUs (AMD EPYC)."]}}